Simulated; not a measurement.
{"formula": "Na2Mg3F8", "space_group": "C2/m", "property": "band gap", "method": {"name": "HSE06, without phonons or spin–orbit coupling, but for the values that name the coupling", "program": "dft"}, "notes": ["Coordinates of k are in the reciprocal axes of the conventional cell."], "values": {"band_gap_eV": 9.01, "gap_type": "indirect", "valence_top_at": "zone-boundary point k = (0.5, 0.5, −0.5)", "conduction_bottom_at": "Γ", "least_direct_gap_eV": 9.18, "least_direct_gap_at": "Γ", "band_gap_with_spin_orbit_eV": 9.01}, "structure": {"cell": {"a": 10.961, "b": 6.09, "c": 5.143, "beta": 110.08}, "sites": [["Na", "4i", 0.2782, 0, 0.8451], ["Mg", "2a", 0, 0, 0], ["Mg", "4h", 0, 0.2611, 0.5], ["F", "4i", 0.0982, 0, 0.41], ["F", "4i", 0.3945, 0, 0.5613], ["F", "8j", 0.1055, 0.2215, 0.8934]], "relaxed_in": "r²SCAN", "starting_structure": "a calculated one from the Alexandria database"}, "ground_state": {"method": "r²SCAN", "program": "dft", "energy_above_hull_meV_per_atom": 40, "band_gap_eV": 7.62, "magnetic_order": "none"}, "notes_on_the_results": {"notes": ["Spin–orbit coupling doesn't change the gap in r²SCAN on this structure, and so is taken not to change HSE06's."], "on_the_method": {"known_error": "In our tests on 19 halides to which it gave over 6 eV, HSE06 was 2 eV narrower than the measured gap on average."}}, "run_times": {"this_property": ["HSE06 single point with band energies (13 atoms, 32 k-points, bands at 4 k-points): 7 s on 16 vCPUs (AMD EPYC).", "r²SCAN+SOC single point with band energies (13 atoms, 60 k-points, with a search for the band edges over many further k-points): 7 s on 16 vCPUs (AMD EPYC).", "Together these used 3.7 vCPU-minutes.", "Of these, the runs added for a study of the band edges with spin–orbit coupling (methods run: r²SCAN+SOC) used 1.9 vCPU-minutes.", "A calculation may also rest on runs that weren't added for it."]}}